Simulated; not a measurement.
{"formula": "Cu2TiSe3", "space_group": "C2/m", "property": "infrared spectrum", "method": {"name": "r²SCAN, from the harmonic vibrations at Γ and the Born charges", "program": "dft", "known_error": "In our tests of r²SCAN on 200 measured infrared and Raman lines of 41 crystals, half of the frequencies were within 1.6% and nine in ten within 7%, soft ones worst, but no intensity was compared with a measurement."}, "notes": ["By symmetry, the optical modes are 12Ag + 6Bg, seen in Raman spectra alone; and 5Au + 10Bu, seen in infrared spectra alone.", "Only a few kinds of bond are examined in naming a mode's motion, so it may also stretch others.", "The lines are at their harmonic, transverse frequencies. Stability away from Γ wasn't calculated. Intensities are areas, averaged over directions and for a mole of the formula as it's written. A relative one has the largest as 100, and is null where symmetry forbids the line. Brackets give the direction of the field that is absorbed. Only the main shares of the kinetic energy are given.", "The remaining notes are on the crystal's structure and ground state.", "r²SCAN puts Cu's and Ag's filled d levels too high, so such a compound's gap is typically 0.6 to 1.1 eV too narrow, and can close."], "values": {"infrared_active_lines": 15, "strongest_line_cm-1": 198, "its_intensity_km_per_mol": 704, "total_intensity_km_per_mol": 1633, "highest_polar_longitudinal_frequency_cm-1": 328, "lines": [{"frequency_cm-1": 49, "symmetry": "Bg", "relative_intensity": null, "raman_active": true, "kinetic_energy": "Se 51%, Cu 36%"}, {"frequency_cm-1": 54, "symmetry": "Au (∥ b)", "relative_intensity": 2, "raman_active": false, "kinetic_energy": "Cu 69%, Se 28%"}, {"frequency_cm-1": 67, "symmetry": "Bu (⊥ b)", "relative_intensity": 0, "raman_active": false, "kinetic_energy": "Cu 54%, Se 43%"}, {"frequency_cm-1": 69, "symmetry": "Ag", "relative_intensity": null, "raman_active": true, "kinetic_energy": "Se 46%, Cu 38%, Ti 16%"}, {"frequency_cm-1": 86, "symmetry": "Ag", "relative_intensity": null, "raman_active": true, "kinetic_energy": "Cu 52%, Se 47%"}, {"frequency_cm-1": 96, "symmetry": "Au (∥ b)", "relative_intensity": 0, "raman_active": false, "kinetic_energy": "Se 55%, Cu 31%"}, {"frequency_cm-1": 97, "symmetry": "Bg", "relative_intensity": null, "raman_active": true, "kinetic_energy": "Se 61%, Ti 22%, Cu 18%"}, {"frequency_cm-1": 116, "symmetry": "Bu (⊥ b)", "relative_intensity": 0, "raman_active": false, "kinetic_energy": "Cu 58%, Se 41%"}, {"frequency_cm-1": 118, "symmetry": "Ag", "relative_intensity": null, "raman_active": true, "kinetic_energy": "Cu 61%, Se 38%"}, {"frequency_cm-1": 124, "symmetry": "Au (∥ b)", "relative_intensity": 36, "raman_active": false, "kinetic_energy": "Se 72%, Cu 22%", "motion": "stretches Cu–Se"}, {"frequency_cm-1": 126, "symmetry": "Bg", "relative_intensity": null, "raman_active": true, "kinetic_energy": "Se 74%, Cu 26%"}, {"frequency_cm-1": 133, "symmetry": "Bu (⊥ b)", "relative_intensity": 1, "raman_active": false, "kinetic_energy": "Se 57%, Cu 34%"}, {"frequency_cm-1": 139, "symmetry": "Ag", "relative_intensity": null, "raman_active": true, "kinetic_energy": "Se 54%, Cu 40%"}, {"frequency_cm-1": 144, "symmetry": "Ag", "relative_intensity": null, "raman_active": true, "kinetic_energy": "Se 61%, Cu 29%"}, {"frequency_cm-1": 158, "symmetry": "Bu (⊥ b)", "relative_intensity": 0, "raman_active": false, "kinetic_energy": "Cu 49%, Se 38%", "motion": "stretches Cu–Se"}, {"frequency_cm-1": 162, "symmetry": "Ag", "relative_intensity": null, "raman_active": true, "kinetic_energy": "Se 54%, Cu 39%", "motion": "stretches Cu–Se"}, {"frequency_cm-1": 171, "symmetry": "Bg", "relative_intensity": null, "raman_active": true, "kinetic_energy": "Cu 73%, Se 26%", "motion": "stretches Cu–Se"}, {"frequency_cm-1": 181, "symmetry": "Bu (⊥ b)", "relative_intensity": 6, "raman_active": false, "kinetic_energy": "Se 66%, Cu 32%", "motion": "stretches Cu–Se"}, {"frequency_cm-1": 182, "symmetry": "Ag", "relative_intensity": null, "raman_active": true, "kinetic_energy": "Se 78%"}, {"frequency_cm-1": 193, "symmetry": "Bu (⊥ b)", "relative_intensity": 1, "raman_active": false, "kinetic_energy": "Se 71%, Cu 26%", "motion": "stretches Cu–Se"}, {"frequency_cm-1": 196, "symmetry": "Bg", "relative_intensity": null, "raman_active": true, "kinetic_energy": "Ti 54%, Se 36%", "motion": "stretches Ti–Se"}, {"frequency_cm-1": 198, "symmetry": "Au (∥ b)", "relative_intensity": 100, "raman_active": false, "kinetic_energy": "Ti 53%, Se 38%", "motion": "stretches Ti–Se"}, {"frequency_cm-1": 200, "symmetry": "Ag", "relative_intensity": null, "raman_active": true, "kinetic_energy": "Se 88%", "motion": "stretches Cu–Se"}, {"frequency_cm-1": 205, "symmetry": "Bu (⊥ b)", "relative_intensity": 4, "raman_active": false, "kinetic_energy": "Se 66%, Cu 29%", "motion": "stretches Cu–Se"}, {"frequency_cm-1": 209, "symmetry": "Ag", "relative_intensity": null, "raman_active": true, "kinetic_energy": "Se 47%, Cu 45%", "motion": "stretches Cu–Se"}, {"frequency_cm-1": 211, "symmetry": "Bg", "relative_intensity": null, "raman_active": true, "kinetic_energy": "Se 52%, Cu 37%", "motion": "stretches Cu–Se"}, {"frequency_cm-1": 213, "symmetry": "Au (∥ b)", "relative_intensity": 23, "raman_active": false, "kinetic_energy": "Se 50%, Cu 38%", "motion": "stretches Cu–Se"}, {"frequency_cm-1": 216, "symmetry": "Bu (⊥ b)", "relative_intensity": 4, "raman_active": false, "kinetic_energy": "Se 54%, Cu 45%", "motion": "stretches Cu–Se"}, {"frequency_cm-1": 231, "symmetry": "Ag", "relative_intensity": null, "raman_active": true, "kinetic_energy": "Cu 60%, Se 38%", "motion": "stretches Cu–Se"}, {"frequency_cm-1": 266, "symmetry": "Bu (⊥ b)", "relative_intensity": 32, "raman_active": false, "kinetic_energy": "Ti 71%, Se 23%", "motion": "stretches Ti–Se"}, {"frequency_cm-1": 278, "symmetry": "Ag", "relative_intensity": null, "raman_active": true, "kinetic_energy": "Ti 74%, Se 21%", "motion": "stretches Ti–Se"}, {"frequency_cm-1": 300, "symmetry": "Ag", "relative_intensity": null, "raman_active": true, "kinetic_energy": "Ti 63%, Se 28%", "motion": "stretches Ti–Se"}, {"frequency_cm-1": 319, "symmetry": "Bu (⊥ b)", "relative_intensity": 23, "raman_active": false, "kinetic_energy": "Ti 71%, Se 24%", "motion": "stretches Ti–Se"}]}, "structure": {"cell": {"a": 18.724, "b": 3.758, "c": 6.691, "beta": 95.09}, "sites": [["Cu", "4i", 0.0418, 0, 0.1635], ["Cu", "4i", 0.2898, 0, 0.5626], ["Ti", "4i", 0.3532, 0, 0.9427], ["Se", "4i", 0.0901, 0, 0.8431], ["Se", "4i", 0.2448, 0, 0.2107], ["Se", "4i", 0.4172, 0, 0.6409]], "relaxed_in": "r²SCAN", "starting_structure": "a calculated one, made by putting other elements into a structure from the Materials Project or the Crystallography Open Database and relaxing it with the learned potential PET-OMat"}, "ground_state": {"method": "r²SCAN", "program": "dft", "energy_above_hull_meV_per_atom": 0, "magnetic_order": "none"}, "notes_on_the_results": {"notes": ["The Born charges, as means over directions and each element's atoms, are 0.56 for Cu, 3.98 for Ti and −1.70 for Se. A line's dipole needn't follow from the mean Born charges, since their principal values run from −0.01 to 1.12 for Cu, from 2.57 to 6.33 for Ti and from −3.54 to −0.46 for Se."]}, "run_times": {"this_property": ["r²SCAN DFPT Γ-point phonons, permittivity and Born charges with their ground state (12 atoms, 160 k-points, 270-point k-mesh for the density and further k-points of its own for the field's response): 7.8 min on 16 vCPUs (Intel Xeon)."]}}